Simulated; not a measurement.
{"formula": "Na4Mg(SCN)6", "space_group": "P-31c", "property": "band gap", "method": {"name": "HSE06, without phonons or spin–orbit coupling, but for the values that name the coupling", "program": "dft", "known_error": "In our tests on crystals other than halides to which it gave 4 to 6 eV, HSE06 missed 14 measured band gaps by 0.4 eV on average, nearly always too narrow, and 28 edges of absorption by as much, either way."}, "notes": ["HSE06's band edges were sought on its k-mesh, at points where the ground state's bands lie at or near their edges, and where its own levels pointed to a narrower gap. So a place that symmetry doesn't fix is usually taken from those bands, and is only rough.", "Coordinates of k are in the reciprocal axes of the conventional cell."], "structure": {"cell": {"a": 8.609, "c": 13.839}, "sites": [["Na", "2b", 0, 0, 0], ["Na", "2c", "1/3", "2/3", 0.25], ["Na", "4f", "1/3", "2/3", 0.5252], ["Mg", "2d", "2/3", "1/3", 0.25], ["C", "12i", 0.0036, 0.3438, 0.1356], ["N", "12i", 0.1309, 0.4695, 0.6565], ["S", "12i", 0.1608, 0.3529, 0.3918]], "relaxed_in": "r²SCAN", "starting_structure": "a measured one from the Crystallography Open Database"}, "values": {"band_gap_eV": 5.41, "gap_type": "indirect", "valence_top_at": "near k = (0.66, −0.31, 0.44)", "conduction_bottom_at": "Γ", "least_direct_gap_eV": 5.46, "least_direct_gap_at": "Γ", "band_gap_with_spin_orbit_eV": 5.4}, "ground_state": {"method": "r²SCAN", "program": "dft", "energy_above_hull_meV_per_atom": 93, "band_gap_eV": 4.9, "magnetic_order": "none"}, "notes_on_the_results": {"notes": ["The gap with spin–orbit coupling is HSE06's, less the 0.01 eV that the coupling takes from the gap in r²SCAN on this structure."]}, "run_times": {"this_property": ["HSE06 single point with band energies (46 atoms, 12 k-points, bands at 5 k-points): 91 s on 32 vCPUs (Intel Xeon).", "r²SCAN+SOC single point with band energies (46 atoms, 12 k-points, with a search for the band edges over many further k-points): 34 s on 16 vCPUs (AMD EPYC).", "Together these used 58 vCPU-minutes.", "Of these, the runs added for a study of the band edges with spin–orbit coupling (methods run: r²SCAN+SOC) used 9.1 vCPU-minutes.", "A calculation may also rest on runs that weren't added for it."]}}